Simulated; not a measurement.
{"formula": "Mg6CdZnO8", "space_group": "P4/mmm", "property": "self-trapping of a carrier as a small polaron", "of": {"carrier": "hole"}, "method": {"name": "r²SCAN supercell at one k-point, searched from several distortions in PBEsol, with the carrier's self-interaction avoided by taking its energy from an orbital of the distorted, neutral cell and its forces from a run with a twentieth of it", "program": "VASP 6.6.1, with our DFT code for the permittivities", "known_error": "In 34 cases in oxides and halides, of which only three were free holes, it agreed with measurement on whether a carrier traps itself."}, "notes": ["Only a few of the crystal's bonds and sites were distorted, so a trap elsewhere isn't ruled out.", "The remaining notes are on the crystal's structure and ground state.", "The gap of an oxide of Zn, Cd, In or tetravalent Sn in r²SCAN is often half the real one."], "caution": "Some of these results are doubtful; see the notes after them.", "structure": {"cell": {"a": 4.32, "c": 8.57}, "sites": [["Mg", "1a", 0, 0, 0], ["Mg", "1b", 0, 0, 0.5], ["Mg", "4i", 0, 0.5, 0.2565], ["Cd", "1c", 0.5, 0.5, 0], ["Zn", "1d", 0.5, 0.5, 0.5], ["O", "2e", 0, 0.5, 0.5], ["O", "2f", 0, 0.5, 0], ["O", "2g", 0, 0, 0.25], ["O", "2h", 0.5, 0.5, 0.2651]], "relaxed_in": "r²SCAN", "starting_structure": "a calculated one from the Materials Project"}, "values": {"trapping_energy_eV": 0.0}, "ground_state": {"method": "r²SCAN", "program": "our DFT code", "energy_above_hull_meV_per_atom": 79, "magnetic_order": "none"}, "notes_on_the_results": {"notes": ["The supercell has 80 atoms, and its images lie 9.6 Å apart. In that cell, at one mean-value k-point, away from Γ, VASP relaxed six starting distortions with PBEsol, in which none bound the hole, and then the likeliest of them with r²SCAN. In r²SCAN, at that k-point, the undistorted cell's highest filled orbital is 66% on O and 31% on Cd, counting only what lies within spheres about the atoms.", "No self-trapped hole was found. From the likeliest starting structure it spread too far to count as localised in both functionals, even when the forces that it exerts on the atoms were artificially increased. So the trapping energy is given as 0. A large polaron, wider than the cell, isn't ruled out.", "A starting distortion around a single atom was calculated for O, and for no other element. A lower state may have been missed, since the starting structures covered three of the four sites of O. The valence-band top is mixed with Cd's 4d levels, which r²SCAN puts too high. That favours a free hole, so a hole that would trap itself may have been missed.", "Another form of this crystal is 1 meV per atom lower, so this one may be unstable to a distortion that this supercell can't hold."]}, "run_times": {"this_property": ["Our DFT code, r²SCAN single point (16 atoms, 64 k-points): 8 s on 4 vCPUs (Intel Xeon).", "Our DFT code, r²SCAN DFPT Γ-point phonons, permittivity and Born charges with their ground state (16 atoms, 64 k-points, further k-points of its own for the field's response): 37 s on 16 vCPUs (AMD EPYC).", "pydefect, finite-size charge corrections, 7 runs: 3 to 4 s each on 4 vCPUs (AMD EPYC), summing to 22 s."]}}